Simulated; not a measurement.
{"formula": "GaSb", "space_group": "F-43m", "property": "a dopant's or impurity's charge states, levels and formation energy", "of": {"defect": "B on Ga's site"}, "series": ["Guests on Ga's site in GaSb (F-43m)", "B on Ga's site in different crystals"], "results": {"r²SCAN+rVV10": {"method": {"name": "r²SCAN+rVV10 supercell at one k-point, searched from several starting structures in PBEsol, corrected for its size, and set against HSE06's band edges, with the energies of the states that are stable or nearly so from a larger supercell of 128 atoms at four k-points", "program": "VASP 6.6.1 for the supercells and the alignment of the band edges, and our DFT code for the host's permittivities, gap in HSE06 and competing phases, with our own scripts for the search, the relaxations and the size correction", "known_error": "As it's run here, against 16 measured levels of s and p elements on a site (12 in Si or Ge), this method was 0.09 eV off on average, or 7% of the gap (34% at worst), where guessing mid-gap is 31% off. That passed our mark. It gave no value for 2 more. The tests of the method as it's run here weren't blind: the calculation, and our rules for which values count, were refined after results on those cases had been seen, though nothing was fitted to them. Formation energies were checked only for 8 interstitial 3d metals in Si, and were 0.43 eV (16%) from measured ones on average, and mostly too low.", "formation_energies": "They are VASP's, all raised by 0.02 eV, which is our DFT code's difference from it on single points at a charge of 0, each with its own elements. That is because VASP's PAW files here are lighter."}, "values": {"host_band_gap_in_HSE06_eV": 0.88, "stable_charges": [0], "transition_levels": [], "formation_energy_with_fermi_level_at_valence_band_top_eV": {"0": 1.4, "-1": 2.84}, "formation_energy_with_fermi_level_in_mid_gap_eV": 1.4, "growth_for_these_energies": {"favours_the_defect": "most", "chemical_potentials_from_elements_at_0_K_eV": {"B": 0.0, "Ga": -0.42}, "in_equilibrium_with": ["elemental Sb", "solid B₆Sb (structure by analogy)"]}}, "bader_charges": {"method": "Bader's partition of r²SCAN+rVV10's density in our DFT code, on VASP's structures and spins, in units of e. They are usually much smaller than formal charges.", "by_the_cell's_charge": {"0": {"guest": -0.32, "atom_that_it_replaces": 0.37, "nearest_neighbours": [{"element": "Sb", "count": 4, "mean_charge": -0.17, "in_the_perfect_crystal": -0.37}]}}}, "second_code": {"method": "Our DFT code repeated the stable states in r²SCAN+rVV10 as single points on VASP's structures and spins, with its own PAW files and its own energies of the elements. It then searched each for a lower electronic state, with the spin free and the atoms held. The structures, the band edges, any change in a larger supercell and any hydrogen-like estimate are taken from the first calculation, so those aren't checked.", "formation_energy_from_the_elements_in_mid_gap": {"VASP_eV": 1.8, "dft_eV": 1.82, "difference_as_percent": 1.1}, "search_by_charge": {"0": "It found no state more than 0.05 eV lower."}}}, "HSE06": {"method": {"name": "HSE06 supercell at one k-point, with the atoms relaxed from where r²SCAN+rVV10 left them after a search in PBEsol, and corrected for its size, with r²SCAN+rVV10's changes of energy in a larger supercell of 128 atoms at four k-points", "program": "Our DFT code, after the semilocal runs in VASP 6.6.1, with our own scripts for the search, the relaxations and the size correction", "known_error": "As it's run here, against 18 measured levels of s and p elements on a site (13 in Si or Ge), this method was 0.08 eV off on average, or 9% of the gap (36% at worst), and mostly too high, where guessing mid-gap is 32% off. That passed our mark. The tests of the method as it's run here weren't blind: the calculation, and our rules for which values count, were refined after results on those cases had been seen, though nothing was fitted to them."}, "values": {"host_band_gap_eV": 0.88, "stable_charges": [0], "transition_levels": []}}, "DD-RSH-CAM": {"method": {"name": "DD-RSH-CAM supercell at one k-point, with the atoms relaxed from where r²SCAN+rVV10 left them after a search in PBEsol, and corrected for its size, with r²SCAN+rVV10's changes of energy in a larger supercell of 128 atoms at four k-points", "program": "Our DFT code, after the semilocal runs in VASP 6.6.1, with our own scripts for the search, the relaxations and the size correction", "known_error": "As it's run here, against 16 measured levels of s and p elements on a site (13 in Si or Ge), this method was 0.10 eV off on average, or 10% of the gap (42% at worst), and mostly too high, where guessing mid-gap is 31% off. That passed our mark. It gave no value for 2 more. The tests of the method as it's run here weren't blind: the calculation, and our rules for which values count, were refined after results on those cases had been seen, though nothing was fitted to them."}, "values": {"host_band_gap_eV": 1.01, "stable_charges": [0], "transition_levels": []}}}, "agreement": "The functionals r²SCAN+rVV10, HSE06 and DD-RSH-CAM agree that this defect stays neutral, with no donor or acceptor level. These results aren't independent: the hybrids start from r²SCAN+rVV10's structures and spins, or from each other's, and try no other charge, and r²SCAN+rVV10 takes HSE06's band edges.", "formation_energy_from_the_elements_in_mid_gap": {"about": "The guest comes from its element at 0 K, and any atom that it replaces returns to its own, so no compound limits their chemical potentials. The Fermi level is in the middle of HSE06's gap, and each method has its own lowest charge there. The elements have r²SCAN's structures and magnetic orders in each method, but for weak moments and moves worth under 0.05 eV, and any change that r²SCAN found in a larger supercell is added in each. Unless it's noted otherwise, the r²SCAN and rev-vdW-DF2 values are VASP's, shifted by our DFT code's difference from it on single points in r²SCAN. The HSE06 value comes from the same code and supercells as its levels, with no dispersion forces. The rev-vdW-DF2 value comes from single points in VASP on r²SCAN's structures and spins, at each charge within 0.5 eV of the lowest in r²SCAN. HSE06's and rev-vdW-DF2's formation energies haven't been checked against measurements.", "r²SCAN+rVV10": {"program": "VASP, shifted towards our DFT code", "charge": 0, "energy_eV": 1.82}, "HSE06": {"program": "our DFT code", "charge": 0, "energy_eV": 1.84, "by_charge_with_fermi_level_at_valence_band_top_eV": {"0": 1.84}}, "rev-vdW-DF2": {"program": "VASP, shifted towards our DFT code", "charge": 0, "energy_eV": 1.52}, "agreement": {"on_the_sign": "they agree", "spread_eV": 0.32, "spread_as_percent_of_the_mean_size": 19}}, "explaining_quantities": {"about": "These are for the first supercell, and the charges that came out stable, except those whose energy is only an estimate. Each functional relaxes from the last one's structure, and stops once it's predicted to gain under 8 meV more (16 in r²SCAN, after its first step), so distances may be a few hundredths of an Å off its own minimum, or still the last one's. One k-point can split bonds that should be equal, by as much as 6% for a soft centre in a narrow gap, and so a splitting of that size doesn't show a real distortion. A guest's move off its site may be false too. Orbitals are Kohn–Sham ones at the supercell's one k-point, which misses the band edges, and count from that functional's own valence-band top with no correction for the cell's charge, so they aren't transition levels. The nearest atoms needn't all be bonded.", "host_band_edges_on_r²SCAN+rVV10's_structure_with_the_mean_potentials_aligned": {"r²SCAN+rVV10": {"valence_band_top_eV": 0.0, "conduction_band_bottom_eV": 0.5}, "HSE06": {"valence_band_top_eV": -0.2, "conduction_band_bottom_eV": 0.67}}, "host_static_permittivity_in_r²SCAN_principal_values": [16.3, 16.3, 16.3], "r²SCAN+rVV10": {"moments_and_shares": "within VASP's atomic spheres", "nearest_atoms_of_the_replaced_atom_Å": {"Sb": [2.64, 2.64, 2.64, 2.64]}, "by_charge": {"0": {"no_atom_moved_in_this_functional": true, "nearest_atoms_Å": {"Sb": [2.36, 2.36, 2.38, 2.38]}, "guest_off_its_site_Å": 0.06, "largest_move_of_a_host_atom_Å": 0.31, "the_cell's_moment_μB": 0, "highest_filled_orbital": {"eV": -0.15, "percent_on_the_guest": 1}, "lowest_empty_orbital": {"eV": 1.02, "percent_on_the_guest": 10}}}}, "HSE06": {"moments_and_shares": "Hirshfeld's and Voronoi's, in our DFT code", "nearest_atoms_of_the_replaced_atom_Å": {"Sb": [2.64, 2.64, 2.64, 2.64]}, "by_charge": {"0": {"no_atom_moved_in_this_functional": true, "nearest_atoms_Å": {"Sb": [2.36, 2.36, 2.38, 2.38]}, "guest_off_its_site_Å": 0.06, "largest_move_of_a_host_atom_Å": 0.31, "the_cell's_moment_μB": 0, "highest_filled_orbital": {"eV": -0.21, "percent_on_the_guest": 1}, "lowest_empty_orbital": {"eV": 1.43, "percent_on_the_guest": 9}}}}, "DD-RSH-CAM": {"moments_and_shares": "Hirshfeld's and Voronoi's, in our DFT code", "nearest_atoms_of_the_replaced_atom_Å": {"Sb": [2.64, 2.64, 2.64, 2.64]}, "by_charge": {"0": {"no_atom_moved_in_this_functional": true, "nearest_atoms_Å": {"Sb": [2.36, 2.36, 2.38, 2.38]}, "guest_off_its_site_Å": 0.06, "largest_move_of_a_host_atom_Å": 0.31, "the_cell's_moment_μB": 0, "highest_filled_orbital": {"eV": -0.18, "percent_on_the_guest": 1}, "lowest_empty_orbital": {"eV": 1.41, "percent_on_the_guest": 11}}}}}, "structure": {"host": {"relaxed_in": "r²SCAN+rVV10", "relaxed_by": "our DFT code", "cell": {"a": 6.105}, "sites": [["Ga", "4a", 0, 0, 0], ["Sb", "4c", 0.25, 0.25, 0.25]], "starting_structure": "a calculated one from the Materials Project"}, "defect_in_r²SCAN+rVV10": {"supercell_vectors_Å": [[9.157, 0.0, -9.157], [0.0, 9.157, -9.157], [9.157, 9.157, 0.0]], "the_16_nearest_atoms_from_the_guest_by_charge_Å": {"0": [["Sb", -1.38, -1.32, 1.39], ["Sb", 1.4, -1.32, -1.37], ["Sb", -1.35, 1.42, -1.35], ["Sb", 1.35, 1.41, 1.36], ["Ga", 0.02, -2.96, -3.01], ["Ga", -3.01, -2.96, 0.01], ["Ga", 0.0, -2.96, 3.03], ["Ga", 3.03, -2.96, 0.01], ["Ga", -3.0, 0.07, -3.0], ["Ga", 3.01, 0.07, 3.01], ["Ga", 3.02, 0.07, -3.01], ["Ga", -3.01, 0.07, 3.02], ["Ga", -3.0, 3.06, 0.01], ["Ga", 0.01, 3.06, -3.0], ["Ga", 3.01, 3.06, 0.0], ["Ga", 0.0, 3.06, 3.01]]}}}, "notes": {"on all the methods": ["Charges from +2 to −2 were calculated, in a supercell of 54 atoms whose images lie 12.9 Å apart. There, at one mean-value k-point, away from Γ, VASP relaxed 20 defect structures with PBEsol, and then, with r²SCAN+rVV10, the best at each charge that the defect held. A relaxation stops, often at its first step in the second functional, once it is predicted to gain under 4 meV more in the first or 8 meV in the second (16 after its first step), and that gain is counted. One that runs out of steps may have up to 50 meV left. The size correction (after Kumagai and Oba) uses a static permittivity of 16.3. Across a direct gap of only 0.53 eV that permittivity may be too large, and so the correction too small. Of the structures in PBEsol, 4 began from random distortions, at a charge of 0. Where PBEsol left other forms near the best there, the lowest few were relaxed in r²SCAN+rVV10 too. That stage found no clearly lower state that is counted.", "At a charge of 0, it has 4 Sb at 2.37 Å, where Ga had 4 Sb at 2.64 Å.", "An electron that might trap itself beside it wasn't sought.", "Only the nearest neighbours are listed, so longer bonds may be left out.", "Every value leaves out spin–orbit coupling, which in r²SCAN+rVV10 narrows the host's gap by 0.22 eV (42%).", "The host was relaxed with its symmetry kept. On a coarser k-mesh that both codes took, VASP's gap with the supercell's PAW files differs from our DFT code's in HSE06 by +0.007 eV (+0.8%), and in DD-RSH-CAM by +0.060 eV (+5.9%). The conduction-band bottom is set by our DFT code's gap, so depths below it from VASP's cells would change by as much against VASP's own.", "DD-RSH-CAM's share of exact exchange comes from the electronic permittivity in r²SCAN, and wasn't made self-consistent. Fitted to the screening in the random-phase approximation on r²SCAN's bands, its inverse range is 1.16 Å⁻¹.", "The search can still miss a lower structure. In 91 settled defects of a random sample, twelve further random starting structures at each charge that they held lowered the least energy at some Fermi level by over 0.1 eV in 11, in r²SCAN's first supercell. The median of those falls was 0.4 eV (17% of the gap), and the largest 1.9 eV. Counting unstable charges too, 27 of 424 states fell by over 0.1 eV. This record's values include no such further random structures.", "To scale any error here, 0.1 eV is 11% of this crystal's gap in HSE06. The tests and other runs of ours that the methods' notes cite mostly used earlier builds of the programs."], "on r²SCAN+rVV10": ["Aligned by the mean electrostatic potential, HSE06's valence-band top lies 0.20 eV below r²SCAN+rVV10's, and its conduction-band bottom 0.18 eV above r²SCAN+rVV10's, whose gap is 0.50 eV with the supercell's settings. Unless it is said below, a deep level stays put while those edges move, so its depth changes by that edge's shift.", "With r²SCAN+rVV10, VASP also relaxed the states that are stable or nearly so in a larger supercell, of 128 atoms whose images lie 17.3 Å apart, and corrected them likewise. That changed their energies by −0.10 eV at 0. In that cell they and the perfect crystal were last relaxed with four k-points in place of one, which by itself changed their energies by up to 0.01 eV. The results include those changes, while the structures are the first cell's. Any other charge takes the change of the nearest one that was repeated. Counting from the valence-band top, the first cell alone gave no level in the gap.", "The defect is neutral at every Fermi level, with no level in the gap.", "With the Fermi level at the valence-band top, the formation energy is 4.50 eV at a charge of −2. By these runs that charge is never stable, and in a larger cell the defect may not keep it.", "At a charge of −1, where it isn't stable, the last carriers may be the band's own, which only so small a cell holds near the defect.", "The chemical potentials rest on energies at 0 K in r²SCAN+rVV10, by our DFT code, of the elements, the host and any competing phases, each relaxed within its symmetry and searched for lower magnetic states in small cells. Those phases were picked from lists of known and predicted crystals by earlier calculations and learned potentials' estimates, so one may have been missed. Unmeasured cells that seem to be only the host with a little of the guest weren't counted.", "The potentials depend on a compound of which our lists have no measured structure. If it isn't really so stable, the defect would usually cost less."], "on HSE06": ["Our DFT code then relaxed the perfect cell and three of the defect's structures in HSE06, on the same lattice but without dispersion forces. The perfect cell's atoms hardly moved. The valence-band top is the perfect cell's highest level, moved by HSE06's step from its k-point to the true top, and the gap of 0.9 eV is HSE06's by our DFT code.", "At each structure's end our DFT code searched for a lower electronic state, with the net spin free. The atoms were held in that search, so it can miss a state that is lower only once they have moved. For the states that count it found none more than 0.03 eV lower.", "With r²SCAN+rVV10, VASP also relaxed the states that are stable or nearly so in a larger supercell, of 128 atoms whose images lie 17.3 Å apart, and corrected them likewise. That changed their energies by −0.10 eV at 0. In that cell they and the perfect crystal were last relaxed with four k-points in place of one, which by itself changed their energies by up to 0.01 eV. HSE06 wasn't run in that cell, and its energies at those charges are given the same changes. Any other charge takes the change of the nearest one that was repeated.", "The defect is neutral at every Fermi level, with no level found in the gap. No positive state was found to be stable in the gap. No negative state was found to be stable in the gap (though the crossing (0/−1) lies only 0.49 eV inside the conduction band).", "Counting from the valence-band top, the study from r²SCAN+rVV10's energies, in the same gap, has no level in the gap.", "The defect's own relaxation in HSE06 gained 0.00 eV at 0, 0.01 eV at −1 and 0.01 eV at −2."], "on DD-RSH-CAM": ["Our DFT code then relaxed the perfect cell and three of the defect's structures in DD-RSH-CAM, on the same lattice but without dispersion forces. The perfect cell's atoms hardly moved. The valence-band top is the perfect cell's highest level, moved by DD-RSH-CAM's step from its k-point to the true top, and the gap of 1.0 eV is DD-RSH-CAM's by our DFT code. DD-RSH-CAM's share of exact exchange falls from 100% at short range to 7% at long range, which is the inverse of the crystal's electronic permittivity, and is half way between at 0.4 Å.", "At each structure's end our DFT code searched for a lower electronic state, with the net spin free. The atoms were held in that search, so it can miss a state that is lower only once they have moved. For the states that count it found none more than 0.03 eV lower.", "With r²SCAN+rVV10, VASP also relaxed the states that are stable or nearly so in a larger supercell, of 128 atoms whose images lie 17.3 Å apart, and corrected them likewise. That changed their energies by −0.10 eV at 0. In that cell they and the perfect crystal were last relaxed with four k-points in place of one, which by itself changed their energies by up to 0.01 eV. DD-RSH-CAM wasn't run in that cell, and its energies at those charges are given the same changes. Any other charge takes the change of the nearest one that was repeated.", "The defect is neutral at every Fermi level, with no level found in the gap. No positive state was found to be stable in the gap. No negative state was found to be stable in the gap (though the crossing (0/−1) lies only 0.30 eV inside the conduction band).", "Counting from the valence-band top, the study from r²SCAN+rVV10's energies, in HSE06's gap of 0.9 eV, has no level in the gap.", "The defect's own relaxation in DD-RSH-CAM gained 0.00 eV at 0, 0.01 eV at −1 and 0.02 eV at −2."]}, "run_times": ["HSE06 single point, with a search for lower states, in our DFT code (54 atoms): 175 s on 8 vCPUs (AMD EPYC).", "HSE06 relaxation, with a search for lower states, in our DFT code, 4 runs (54 atoms): 77 to 723 s each on 8 vCPUs (AMD EPYC).", "HSE06 band edges of the host in our DFT code (2 atoms): 7 s on 16 vCPUs (AMD EPYC).", "DD-RSH-CAM single point, with a search for lower states, in our DFT code (54 atoms): 216 s on 8 vCPUs (AMD EPYC).", "DD-RSH-CAM relaxation, with a search for lower states, in our DFT code, 4 runs (54 atoms): 134 to 888 s each on 8 vCPUs (AMD EPYC, Intel Xeon).", "DD-RSH-CAM band edges of the host in our DFT code (2 atoms): 6 s on 16 vCPUs (AMD EPYC).", "HSE06 single point of a reference in our DFT code, 2 runs (4 to 12 atoms): 18 to 23 s each on 8 vCPUs (AMD EPYC).", "r²SCAN+rVV10 single point, with a search for lower states, in our DFT code, 2 runs (54 atoms): 44 to 56 s each on 8 vCPUs (AMD EPYC).", "r²SCAN+rVV10 single point of a reference in our DFT code, 2 runs (4 to 12 atoms): 3 to 6 s each on 8 vCPUs (AMD EPYC)."]}